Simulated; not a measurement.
{"formula": "Zr5Sn3S", "space_group": "P6_3/mcm", "property": "surface energy and work function", "of": {"face": "(1 1 -2 2)", "termination": "Sn, with 2 Zr at 0.13 Å beneath it as cut"}, "method": {"name": "r²SCAN on a slab", "program": "dft", "known_error": "In our r²SCAN tests, work functions were 0.2 eV too low on average and up to 0.7 (37 faces of 16 crystals), and five elements' mean surface energies within 21% of measurement; compounds' are untested."}, "notes": ["The surface stress is rough: in our test on one face of a metal, it went from 0.8 to 1.9 N/m with the mesh and the thickness.", "The slab is bare and stoichiometric. A learned potential (PET-OMat) chose its cut and starting positions, from which r²SCAN relaxed it. A reconstruction may have been missed, and no other thickness was tried.", "The values leave out spin–orbit coupling."], "values": {"surface_energy_J_per_m2": 1.43, "work_function_eV": 3.9, "tensile_surface_stress_averaged_over_directions_N_per_m": 1.5, "outer_atoms_move_out_from_slab_middle_A": {"Sn": -0.09}}, "structure": {"cell": {"a": 8.556, "c": 5.989}, "sites": [["Zr", "4d", "1/3", "2/3", 0], ["Zr", "6g", 0.2522, 0, 0.25], ["Sn", "6g", 0.6004, 0, 0.25], ["S", "2b", 0, 0, 0]], "relaxed_in": "r²SCAN", "starting_structure": "a calculated one from the Materials Project", "slab": {"atoms": 90, "thickness_A": 12.3, "surface_cell": {"a": 10.44, "b": 14.82, "gamma": 90.0}}}, "ground_state": {"method": "r²SCAN", "program": "dft", "energy_above_hull_meV_per_atom": 0, "magnetic_order": "none"}, "notes_on_the_results": {"notes": ["The cut breaks 20.7 Zr–Zr (2.99 to 3.74 Å), 19.4 Zr–Sn (2.98 to 3.25 Å) and 3.9 Zr–S (2.63 Å) bonds per nm², besides 3.9 Sn–Sn (3.45 Å) contacts, for the two new faces together."]}, "run_times": {"this_property": ["The learned potential PET-OMat, first guess at the structure, which DFT may not use (18 atoms): 9 s on 4 vCPUs (Intel Xeon).", "The learned potential PET-OMat, screening and relaxations of candidate slabs, 3 runs (at most 112 atoms): from 51 s (1 face) to 4.3 min (11 faces) on 16 vCPUs (AMD EPYC), summing to 6.4 min.", "r²SCAN relaxation in a fixed cell, 3 runs (cell with vacuum, 6 steps): from 4 s (36 atoms, 35 k-points) to 7 s (90 atoms, 12 k-points) on one H100 GPU, summing to 18 s.", "r²SCAN relaxation in a fixed cell (36 atoms, 25 k-points, cell with vacuum, 5 steps): 25 s on 16 vCPUs (AMD EPYC).", "r²SCAN single point, 5 runs: from 37 s (36 atoms, 70 k-points, cell with vacuum) to 2.5 min (90 atoms, 24 k-points, cell with vacuum) on 16 vCPUs (AMD EPYC), summing to 7.2 min.", "r²SCAN single point, 3 runs: from 31 s (18 atoms, 539 k-points) to 1.8 min (18 atoms, 630 k-points) on 4 vCPUs, summing to 3.9 min.", "r²SCAN relaxation in a fixed cell (36 atoms, 25 k-points, cell with vacuum, 5 steps): 33 s on 16 vCPUs (AMD EPYC).", "r²SCAN single point (36 atoms, 49 k-points, cell with vacuum): 34 s on 16 vCPUs (AMD EPYC).", "Together these used 4.3 vCPU-hours and 18 s of an H100.", "These runs were for 5 cuts of its faces together."]}}